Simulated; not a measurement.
{"formula": "Li4DySc3Se8", "space_group": "R-3m", "property": "relaxed structure and formation energy", "method": {"name": "r²SCAN", "program": "our DFT code", "known_error": "On compounds of trivalent lanthanides with 4f in the core in our tests, it missed measured volumes by 1.5% and five formation enthalpies by 0.1 eV per atom on average. Its competing phases and elements may have used any of our builds. Put on one zero, their energies agreed within 0.13 meV per atom in nine of ten, but about one magnetic run in fifty ended in another state."}, "notes": ["A learned potential took the relaxation's first steps, and DFT finished it. No distortion of lower symmetry was looked for, except any that an order of spins or orbitals brings, so the crystal may be unstable against one.", "The hull is built from a list of measured and predicted phases of these elements, in the same method. Most of those were relaxed by a learned potential and then loosely by DFT, which in a few left the potential's cell as it was.", "A label such as Li1 counts that element's sites, in the structure's order.", "The formation energy is relative to bcc Li, hcp Dy (taken without spin, though weak 5d moments would lower that metal by about 20 meV per atom in r²SCAN with 4f frozen), hcp Sc (ferromagnetic in r²SCAN, unlike the real metal; the moments lower that metal by about 40 meV per Sc atom) and trigonal Se.", "Our list of phases has no other structure of this formula, so none was compared.", "Dy is calculated as trivalent, with its 4f electrons held in the core, so their moment and levels are left out. Its PAW file is pslibrary's, regenerated with an added f projector that was set by agreement with VASP.", "Holding 4f in the core leaves false steps in formation energy from one lanthanide to the next. The energy above the hull mostly cancels these steps. A frozen 4f shell overstates the lanthanides' contraction. In our r²SCAN tests against measured cells, insulators' volumes were typically 2% too large with Pr or Nd and 1 to 2% too small with Dy to Tm, against 0.5% too large with Y, La or Lu.", "The gap in r²SCAN is typically 20 to 30% too narrow, by our tests."], "caution": "Some of these results are doubtful; see the notes after them.", "structure": {"cell": {"a": 7.821, "c": 19.265}, "sites": [["Li", "3a", 0, 0, 0], ["Li", "9e", 0.5, 0, 0], ["Dy", "3b", 0, 0, 0.5], ["Sc", "9d", 0.5, 0, 0.5], ["Se", "6c", 0, 0, 0.2464], ["Se", "18h", 0.1614, 0.8386, 0.0849]], "relaxed_in": "r²SCAN", "before_relaxation": {"source": "a calculated one from the Alexandria database", "space_group": "R-3m", "cell": {"a": 7.837, "c": 19.321}, "sites": [["Li", "3a", 0, 0, 0], ["Li", "9e", 0.5, 0, 0], ["Dy", "3b", 0, 0, 0.5], ["Sc", "9d", 0.5, 0, 0.5], ["Se", "6c", 0, 0, 0.2469], ["Se", "18h", 0.1612, 0.8388, 0.0844]]}}, "values": {"formation_energy_eV_per_atom": -1.856, "energy_above_hull_meV_per_atom": 8, "band_gap_eV": 1.57, "density_g_per_cm3": 4.67, "volume_Å3_per_atom": 21.26, "magnetic_order_without_4f_moments": "none", "dimensions_of_bonding": 3, "is_polar": false, "nearest_neighbours_Å": {"Sc–Se": 2.72, "Li–Se": 2.73, "Dy–Se": 2.81}, "neighbours": {"Li1": "6 Se at 2.73 Å [LiSe₆ octahedron]", "Li2": "6 Se (2 at 2.81 and 4 at 2.82 Å) [LiSe₆ octahedron]", "Dy": "6 Se at 2.81 Å [DySe₆ octahedron]", "Sc": "6 Se (4 at 2.72 and 2 at 2.73 Å) [ScSe₆ octahedron]", "Se1": "3 Sc at 2.73 Å and 3 Li at 2.81 Å", "Se2": "2 Sc at 2.72 Å, 3 Li (1 at 2.73 and 2 at 2.82 Å) and 1 Dy at 2.81 Å"}, "shortest_distances_of_other_pairs_Å": {"Li–Li": 3.91, "Dy–Sc": 3.91, "Sc–Sc": 3.91, "Li–Dy": 3.93, "Li–Sc": 3.93}, "lowest_mixture_of_other_formulas": [{"formula": "LiScSe2", "space_group": "R-3m", "share_of_atoms": 0.75, "formation_energy_eV_per_atom": -1.831, "structure_is_by_analogy": true}, {"formula": "LiDySe2", "space_group": "R-3m", "share_of_atoms": 0.25, "formation_energy_eV_per_atom": -1.963, "structure_is_from": "the Materials Project"}], "energy_above_that_mixture_meV_per_atom": 8}, "notes_on_the_results": {"notes": ["Through its 6 Se, Li1 shares edges with 6 Li and 6 Sc, and corners with 6 Dy. Through its 6 Se, Li2 shares edges with 6 Li, 2 Dy and 4 Sc, and corners with 6 Sc. Through its 6 Se, Dy shares edges with 6 Li and 6 Sc, and corners with 6 Li. Through its 6 Se, Sc shares edges with 6 Li, 2 Dy and 4 Sc, and corners with 6 Li.", "No moments survive from a start with parallel spins.", "Whether the band gap is direct is left open, since the calculated cell is nearly 4 copies of a smaller one, whose bands it folds together."]}, "run_times": {"relaxation_and_ground_state": ["The learned potential PET-OMat, first guess at the structure, which DFT may not use (16 atoms): 9 s on 4 vCPUs (AMD EPYC).", "Our DFT code, r²SCAN single point, 2 runs (16 atoms): 21 s (3×3×3 k-mesh, spin-polarised) and 26 s (5×5×5 k-mesh) on 4 vCPUs (Intel Xeon).", "Our DFT code, r²SCAN relaxation (16 atoms, 3×3×3 k-mesh, 6 steps): 12 s on 4 vCPUs (Intel Xeon).", "Our DFT code, r²SCAN single point with band energies, 2 runs (16 atoms, 3×3×3 k-mesh): 13 s (bands at 11 k-points) and 28 s (bands at 39 k-points) on 4 vCPUs (Intel Xeon).", "Together these used 7.3 vCPU-minutes."]}}